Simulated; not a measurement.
{"formula": "C10H8N2S2", "space_group": "P2_1/c", "property": "refractive index and optical absorption", "method": {"name": "r²SCAN+rVV10 by independent particles, moved to HSE06's gap, without excitons, local fields, phonons or spin–orbit coupling", "program": "dft", "known_error": "In our tests on three crystals of molecules or rare-gas atoms the refractive index was 6 to 9% too high, partly because their relaxed cells are denser than the measured ones."}, "notes": ["Local fields, which are strong in a molecule or a molecular ion, would lower the index most along its bonds, and can halve the birefringence.", "The onsets rest on HSE06's gap, which is too narrow in such crystals, and leave out excitons, which lower a real edge and so take back much of that error, or reverse it. In our two tests, that gap lay 0.3 and 0.4 eV above the measured edge of absorption.", "Coordinates of k are in the reciprocal axes of the conventional cell.", "The remaining notes are on the crystal's structure and ground state.", "In a crystal of molecules, the gap in r²SCAN+rVV10 was typically 35 to 45% narrower than by G₀W₀ in our tests."], "caution": "The crystal's structure or ground state is in some doubt; see the notes after the results.", "values": {"refractive_index_at_long_wavelengths": 1.96, "electronic_permittivity": 3.85, "refractive_index_at_589_nm": 2.05, "refractive_index_at_589_nm_by_polarisation": {"at 47° from c": 1.61, "along b": 2.1, "at 24° from a": 2.37}, "birefringence_at_long_wavelengths": 0.641, "birefringence_at_589_nm": 0.763, "abbe_number": 14, "onset_of_direct_absorption_at_1_per_μm_eV": 3.84, "onset_above_band_gap_eV": 0.24, "onset_of_direct_absorption_at_10_per_μm_eV": 3.86, "direct_absorption_at_589_nm_per_μm": 0, "efficiency_of_an_ideal_solar_cell_0.5_μm_thick_by_direct_absorption_percent": 0.2}, "structure": {"cell": {"a": 8.197, "b": 6.491, "c": 9.353, "beta": 112.56}, "sites": [["C", "4e", 0.0345, 0.2073, 0.4641], ["C", "4e", 0.0864, 0.6674, 0.9676], ["C", "4e", 0.1182, 0.0382, 0.4324], ["C", "4e", 0.2865, 0.7354, 0.8688], ["C", "4e", 0.4088, 0.6455, 0.3172], ["H", "4e", 0.0616, 0.1365, 0.9383], ["H", "4e", 0.36, 0.488, 0.2904], ["H", "4e", 0.4186, 0.7145, 0.2146], ["H", "4e", 0.4581, 0.1405, 0.0921], ["N", "4e", 0.1845, 0.6843, 0.4307], ["S", "4e", 0.2721, 0.0335, 0.3474]], "relaxed_in": "r²SCAN+rVV10", "starting_structure": "a measured one from the Crystallography Open Database"}, "ground_state": {"method": "r²SCAN+rVV10", "program": "dft", "energy_above_hull_meV_per_atom": 184, "magnetic_order": "none"}, "notes_on_the_results": {"notes": ["Every transition is moved up by 0.67 eV, which makes the least direct gap 3.84 eV, as in HSE06. The band gap in HSE06 is 3.61 eV, and without phonons nothing is absorbed between the two.", "The transition across r²SCAN+rVV10's least direct gap, at a point near k = (0.34, 0.44, −0.46), is weak: its Kane energy 2|p|²/m is 0.59 eV, as a mean over polarisations. Several states lie at each end, and the Kane energy is summed over those at one end. The first transition at that point whose mean Kane energy is 1 eV or more lies 0.69 eV higher. But absorption is strong just above that gap, so the transition across the least direct gap doesn't describe the edge.", "The polarisations' onsets lie close together: their spread, from where one reaches 1 per μm to where all do, is 0.04 eV.", "Up to 11 eV, the mean ε₂, smoothed by 0.1 eV, has peaks of 4.3 at 4.0 eV, 9.0 at 4.5 eV, 3.9 at 6.8 eV and 2.5 at 9.2 eV.", "The remaining notes are on the crystal's structure and ground state.", "Its cell's c ends 7% shorter than in the measured structure from which it began. The calculation leaves out thermal and zero-point expansion."]}, "run_times": {"this_property": ["HSE06 single point with band energies (44 atoms, 24 k-points, bands at 6 k-points): 30 s on 16 vCPUs (Intel Xeon).", "r²SCAN+rVV10 single point with independent-particle optics (44 atoms, 36 k-points, 18-point k-mesh for the optics, 180 bands, k·p interpolation between the k-points): 17 s on 16 vCPUs (AMD EPYC).", "r²SCAN+rVV10 single point with independent-particle optics (44 atoms, 36 k-points, 1 k-point for the optics, 63 empty bands): 13 s on 16 vCPUs (AMD EPYC).", "Together these used 16 vCPU-minutes."]}}